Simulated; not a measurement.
{"formula": "Y4Rh2Ir", "space_group": "R-3m", "property": "orbital make-up of the electronic states", "method": {"name": "r²SCAN, with Löwdin's projections of the states", "program": "our DFT code", "known_error": "In our tests on 61 crystals, our DFT code and VASP agreed within 0.05 eV on a centre and 1 point on a share nine times in ten, but another choice of orbitals often changes a share by 10 to 60% of itself, and typically moves a centre by 0.1 eV, or by 0.3 for an early metal's d and 0.7 for a metal's p."}, "notes": ["Our DFT code projects the states on free atoms' orbitals, made orthogonal by Löwdin's method, and our own script averages over energy, so counts and shares are approximate.", "A shell's centre is the mean energy of the middle 80% of its filled states, over all its element's atoms, and its marks are the means around their 10% and 90% points. Its count includes its share of the bonds, so a formally empty shell has one too.", "Energies are from the Fermi level, and states are counted down to −12 eV, or −17 for Y 4d. A shell may have gaps between its marks, so its centre is a mean and needn't be a level. Weight in a distant band can pull a mark far out, and the centre too.", "Densities of states are of both spins, and are converged to about 5%, except beside narrow peaks and in dips. Those at the Fermi level are averaged over about 0.1 eV, so beside a steep edge they take in its tail.", "The rest of the states lies in shells that aren't named, such as most elements' outer s, or in no orbital, as between the atoms. Most metals' empty p shells aren't projected on, so their neighbours' counts and shares take in part of that weight.", "The d shell of Y is wide enough to take in part of the neighbours' states, so its weight in the filled states and at the Fermi level can be too high.", "These states are calculated without spin–orbit coupling, which would split Ir 5d."], "structure": {"cell": {"a": 4.798, "c": 23.76}, "sites": [["Y", "6c", 0, 0, 0.1246], ["Y", "6c", 0, 0, 0.3753], ["Rh", "6c", 0, 0, 0.2506], ["Ir", "3a", 0, 0, 0]], "relaxed_in": "r²SCAN", "starting_structure": "a calculated one from the Alexandria database"}, "values": {"filled_shells": {"Y 4d": {"electrons_per_atom": 2.0, "centre_eV": -2.16, "lower_mark_eV": -3.7, "upper_mark_eV": -0.4}, "Rh 4d": {"electrons_per_atom": 8.4, "centre_eV": -2.36, "lower_mark_eV": -3.2, "upper_mark_eV": -1.5}, "Ir 5d": {"electrons_per_atom": 8.1, "centre_eV": -2.51, "lower_mark_eV": -3.6, "upper_mark_eV": -1.3}}, "states_at_the_fermi_level_per_eV_per_atom": 0.5, "mean_states_per_eV_per_atom_in_ranges_from_the_fermi_level": {"−1.5 to 0 eV": 0.62, "−0.3 to 0 eV": 0.5, "0 to 0.3 eV": 0.46, "0 to 1.5 eV": 0.61}, "shares_at_the_fermi_level_percent": {"Y 4d": 61, "Rh 4d": 9, "Ir 5d": 3, "the rest": 26}, "states_at_the_fermi_level_per_eV_per_atom_of_its_element": {"Y 4d": 0.53, "Rh 4d": 0.16, "Ir 5d": 0.12}}, "ground_state": {"method": "r²SCAN", "program": "our DFT code", "energy_above_hull_meV_per_atom": 44, "magnetic_order": "none"}, "notes_on_the_results": {"notes": ["Within 1.5 eV of the Fermi level the density of states, per eV and atom and averaged over about 0.1 eV, is highest (1.16) at +1.40 eV. Within 1.5 eV of the Fermi level it is lowest (0.36) at +0.60 eV."]}, "run_times": {"this_property": ["Our DFT code, r²SCAN single point with density of states (7 atoms, 9×9×9 k-mesh, 16×16×16 k-mesh for the density of states): 21 s on 16 vCPUs (AMD EPYC)."]}}